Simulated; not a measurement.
{"reaction": "[Co(H₂O)₆]²⁺ + CHN₄⁻ ⇌ [Co(CHN₄)(H₂O)₅]⁺ + H₂O", "what": "Binding of CHN₄⁻, to give Co(II) with 1 × tetrazolate, at a net charge of +1", "ligand": {"name": "tetrazolate", "as_a_neutral_molecule": "CH₂N₄", "SMILES_without_its_movable_protons,_and_with_its_donors_numbered": "c1[n-:1][n:2][n:3][n:4]1"}, "about": "An equilibrium in water at 25 °C and infinite dilution, of the sort that decides what wet etches, cleans and polishes dissolve and keep in solution. A complex here has one central atom, and is given in its lowest form found, with whatever number of bound waters that has. Ions and ligands are crossed to fill series, so many of these species would really precipitate, polymerise or react further, or form too slowly to be seen, and none of that is considered.", "series": ["Binding of CHN₄⁻, to give M(II) with 1 × tetrazolate, at a net charge of +1", "Binding of L, with a charge of −1, to give Co(II) with 1 × L, at a net charge of +1", "Binding of CHN₄⁻, to give Co(II) with n × tetrazolate, at a net charge of +2 − n"], "method": {"solvent": "There are two models of the water, both inside a continuum. The fuller one gives each solute 12 explicit outer waters, beyond any that are bound to its centre. The other has no outer waters. The continuum has no hydrogen bonds, and hydrates small or highly charged ions too weakly, so without outer waters a reaction that neutralises charge is often too favourable by many powers of ten.", "structures": "The learned potential OrbMol-v2, with a cheap continuum and corrections from DFT, searched the number of bound waters, the donors, the protons' places, the shape and the conformation. The lowest forms were then relaxed in B3LYP-D4 by PySCF, in C-PCM water with SMD's radii, with def2-SVP on H to F, def2-TZVP on heavier atoms (less the main groups' f functions), and diffuse functions on N, chalcogens and halogens. They were ranked by their free energy in ωB97M-V, the main method, less 8 kJ/mol for each bound water, which is our estimate of its gain from outer waters. The lowest was given outer waters, as were any close second and any likely form with one or two more bound waters, which may last only among outer ones. The lowest of those was then taken, by that method and the potential's vibrations, or by DFT's own where those were in doubt. It's used in every method. The model with no outer waters uses the form from which that cluster was begun, which needn't be its own lowest. Except under its clusters, a species is described below as it is with no outer waters.", "outer_waters": "The learned potential searched about 250 arrangements of the outer waters on that form, and B3LYP-D4 relaxed the whole of the likeliest cluster in which the solute keeps its protons and ligands. Its vibrations are from one-sided differences of DFT's forces, less the potential's estimate of their anharmonic error. A solute X has the chemical potential of X(H₂O)₁₂, less that of (H₂O)₁₂ at a twelfth of the liquid's concentration. One minimum so stands for the liquid's many arrangements. Bound waters may come off as it relaxes, which leaves more than 12 outer ones, and those further ones are subtracted at water's own chemical potential. The solute's conformation isn't searched again among the waters, so it may keep an inner hydrogen bond that they would really open. A free ligand, or an ion with only water's ligands, usually has the mean of two or three independent searches. Any CCSD(T) value with outer waters is ωB97M-V's, plus what CCSD(T) changes in the reaction without them, in which each proton is for this counted as H₃O⁺ less H₂O. There is none if a species has another form among the waters.", "free_energies": "All methods share the terms for nuclear motion: a rigid rotor with B3LYP-D4's unscaled harmonic vibrations, from differences of its forces, with Grimme's free-rotor entropy for modes under about 100 cm⁻¹. Small imaginary wavenumbers, which waters' nearly free turns often give, count as real. The terms include the spin's multiplicity and the symmetry number, which for a complex and its clusters is that of its donors on the nearest ideal polyhedron, halved if it's chiral and its ligand isn't. A linear complex has the whole molecule's, if that is larger. Other forms, conformers and orbital degeneracy aren't counted. Solutes are at 1 mol/L, and water is the pure liquid.", "energies": "Final energies are single points by PySCF, in the def2-TZVPD basis with density fitting, in SMD's continuum of water at 25 °C, with SMD18's radii for Br and I and at least 2 Å for each metal. Elements past Kr have def2's scalar-relativistic core potentials, and there is no other relativity, no spin–orbit coupling and no counterpoise correction. The second continuum is C-PCM, with 1.2 times the van der Waals radii (1.32 Å for H, and at least 2.4 Å for metals) and no surface tensions. The values in a vacuum are on the same structures. There most ions with two or more negative charges don't bind their last electrons, which only the basis holds in. Open shells are unrestricted. Several fillings of the centre's open shell were tried where its levels lie close.", "water": "With outer waters, a water molecule's chemical potential is the step from (H₂O)₁₂ to (H₂O)₁₃, by the means of about 16 searches of each. Without them, it's that of one molecule in the continuum, at 55.34 mol/L.", "properties": "Charges, spins and Wiberg's bond orders are of ωB97M-V's orbitals in SMD, in intrinsic atomic orbitals that are built on the free atoms' Hartree–Fock orbitals. The frontier levels are that calculation's too, where the lowest empty one is often a diffuse state, and the dipole is about the centre of mass.", "tests": "Of 464 species that were searched again with twice the starts, 13 came out over 14 kJ/mol lower with outer waters, which is 2.5 powers of ten in a constant, and 13 as much higher. The largest fall was 25 kJ/mol. Of 925 searches of outer waters on ions that had several, 1 ended over 25 kJ/mol above their middle one, or the lower of two. Such a stray is left out, but wouldn't be noticed in a complex with a ligand, which nearly always has only one. In 189 reactions with no outer waters, ωB97M-V/def2-QZVPPD was 2.9 kJ/mol from the main method on average (4.2% of their free energies' mean size). In 189 reactions with no outer waters, ωB97M-V by Psi4 was 0.9 kJ/mol from the main method on average (1.3% of their free energies' mean size).", "runs": "The runs below include those on rival forms, whose warnings needn't apply to the forms that are used."}, "results": [{"model": "with 12 outer waters", "equation": "[Co(H₂O)₆]²⁺ + CHN₄⁻ ⇌ [Co(CHN₄)(H₂O)₅]⁺ + H₂O", "known_error": "Against 553 binding constants that were measured, or follow from measured constants, ωB97M-V's values with 12 outer waters were 2.5 powers of ten off on average (50% of their mean size), with a mean error of +1.8. The other methods' average misses were: PBE0-D3(BJ) 3.3, r²SCAN-D4 2.9, CCSD(T) 2.5 (on 131). Between like-charged cases that differ only in the ion or the ligand, the 2741 changes were off by 67% of their measured mean size, and 92% of the 1754 of a power of ten or more had the right sign. Within one oxidation state, the 2708 changes were off by 67% of their measured mean size, and 92% of the 1736 of a power of ten or more had the right sign. The check of ωB97M-V, whose marks were 2 powers of ten, 50% and 85%, was missed. For the 270 with a ligand that we class, like this one, as binding by one donor, the mean error was +0.3, with a standard deviation of 1.9. For the 137 with this case's charges, the mean error was +1.3, with a standard deviation of 2.0. For the 52 with this ion, the mean error was +2.8, with a standard deviation of 2.4. Too few have this ligand to give an error for those.", "scatter": "Independent searches of one solute's outer waters scatter by about 6 kJ/mol, which here is a standard deviation of about 1.3 in the value.", "log₁₀ K of binding": {"ωB97M-V": 4.5, "PBE0-D3(BJ)": 4.8, "r²SCAN-D4": 5.2}, "agreement": "The 3 methods agree in sign, and span 0.7, or 16% of ωB97M-V's value. They share the structures and the model of the water, whose errors aren't in that spread."}, {"model": "with no outer waters", "equation": "[Co(H₂O)₆]²⁺ + CHN₄⁻ ⇌ [Co(CHN₄)(H₂O)₅]⁺ + H₂O", "known_error": "Against 553 binding constants that were measured, or follow from measured constants, ωB97M-V's values with no outer waters were 9.3 powers of ten off on average (185% of their mean size), with a mean error of +9.3. The other methods' average misses were: PBE0-D3(BJ) 10.0, r²SCAN-D4 10.1, LC-ωPBE-D3(BJ) 10.4, CCSD(T) 9.1 (on 188). Between like-charged cases that differ only in the ion or the ligand, the 2741 changes were off by 121% of their measured mean size, and 93% of the 1754 of a power of ten or more had the right sign. Within one oxidation state, the 2708 changes were off by 120% of their measured mean size, and 93% of the 1736 of a power of ten or more had the right sign. The check of ωB97M-V, whose marks were 2 powers of ten, 50% and 85%, was missed. For the 270 with a ligand that we class, like this one, as binding by one donor, the mean error was +6.9, with a standard deviation of 5.1. For the 137 with this case's charges, the mean error was +7.7, with a standard deviation of 4.2. For the 52 with this ion, the mean error was +7.8, with a standard deviation of 5.1. Too few have this ligand to give an error for those.", "log₁₀ K of binding": {"ωB97M-V": 5.7, "PBE0-D3(BJ)": 6.6, "r²SCAN-D4": 6.6, "LC-ωPBE-D3(BJ)": 6.7}, "agreement": "The 4 methods agree in sign, and span 1.0, or 18% of ωB97M-V's value. They share the structures and the model of the water, whose errors aren't in that spread.", "in_another_continuum": {"ωB97M-V in C-PCM": 7.3}}], "free_energy's_parts_kJ_per_mol": {"ωB97M-V energy in a vacuum": -827.6, "ωB97M-V SMD solvation": 773.7, "B3LYP-D4 nuclear motion, with spin and symmetry": 21.6, "total with no outer waters": -32.4, "ωB97M-V change to the model with outer waters": 6.7, "total with 12 outer waters": -25.7}, "species": [{"species": "[Co(H₂O)₆]²⁺", "spin": "quartet", "spins_tried": ["quartet"], "ωB97M-V_⟨S²⟩": 3.754, "coordination_number": 6, "shape": "octahedral", "bonds_to_the_centre": [{"donor": "H₂O", "B3LYP-D4_lengths_Å": [2.112, 2.113, 2.113, 2.126, 2.126, 2.126], "ωB97M-V_bond_orders": [0.16, 0.16, 0.16, 0.16, 0.16, 0.16]}], "ωB97M-V_charges_e": {"Co": 1.44, "H₂O, on average": 0.09}, "ωB97M-V_spin_on_the_centre": 2.8, "most_positive_proton": {"on": "O", "ωB97M-V_charge_e": 0.436, "B3LYP-D4_bond_length_Å": 0.971}, "ωB97M-V_levels_eV": {"highest filled": -10.672, "lowest empty": 0.311}, "ωB97M-V_dipole_D": 8.37, "ωB97M-V_SMD_solvation_energy_kJ_per_mol": -928.8, "B3LYP-D4_zero_point_energy_kJ_per_mol": 384.8, "B3LYP-D4_symmetric_stretch_of_the_bonds_to_the_centre_cm⁻¹": 346, "symmetry_number": 24, "searched": {"relaxations by the learned potential": 396, "constitutions ranked by DFT": 13, "forms that DFT began to relax": 12}, "other_forms": [{"form": "[Co(H₂O)₅]²⁺", "spin": "quartet", "shape": "trigonal bipyramidal", "donors": {"H₂O": 5}, "free_energy_above_it_with_no_outer_waters_kJ_per_mol": {"ωB97M-V": 27.5, "PBE0-D3(BJ)": 23.6, "r²SCAN-D4": 29.8, "LC-ωPBE-D3(BJ)": 21.7}}], "its_clusters_with_outer_waters": [{"hydrogen_bonds_given_to_the_outer_waters": 12, "hydrogen_bonds_taken_from_them": 6, "ωB97M-V_charge_on_them_e": 0.52, "B3LYP-D4_bonds_to_the_centre_Å": {"H₂O": [2.138, 2.142, 2.143, 2.153, 2.156, 2.156]}, "ωB97M-V_chemical_potential_less_that_with_no_outer_waters_kJ_per_mol": -12.3}, {"hydrogen_bonds_given_to_the_outer_waters": 12, "hydrogen_bonds_taken_from_them": 3, "ωB97M-V_charge_on_them_e": 0.63, "B3LYP-D4_bonds_to_the_centre_Å": {"H₂O": [2.072, 2.134, 2.137, 2.148, 2.15, 2.172]}, "ωB97M-V_chemical_potential_less_that_with_no_outer_waters_kJ_per_mol": -23.4}, {"hydrogen_bonds_given_to_the_outer_waters": 12, "hydrogen_bonds_taken_from_them": 4, "ωB97M-V_charge_on_them_e": 0.59, "B3LYP-D4_bonds_to_the_centre_Å": {"H₂O": [2.073, 2.13, 2.151, 2.156, 2.162, 2.167]}, "ωB97M-V_chemical_potential_less_that_with_no_outer_waters_kJ_per_mol": -14.9}]}, {"species": "CHN₄⁻", "spin": "singlet", "ωB97M-V_most_negative_donor's_charge_e": -0.4, "ωB97M-V_levels_eV": {"highest filled": -9.619, "lowest empty": 1.725}, "ωB97M-V_dipole_D": 3.41, "ωB97M-V_SMD_solvation_energy_kJ_per_mol": -262.4, "B3LYP-D4_zero_point_energy_kJ_per_mol": 88.4, "symmetry_number": 2, "searched": {"relaxations by the learned potential": 176, "constitutions ranked by DFT": 1, "forms that DFT began to relax": 1}, "its_clusters_with_outer_waters": [{"hydrogen_bonds_given_to_the_outer_waters": 0, "hydrogen_bonds_taken_from_them": 5, "ωB97M-V_charge_on_them_e": -0.38, "ωB97M-V_chemical_potential_less_that_with_no_outer_waters_kJ_per_mol": 1.8}, {"hydrogen_bonds_given_to_the_outer_waters": 0, "hydrogen_bonds_taken_from_them": 4, "ωB97M-V_charge_on_them_e": -0.37, "ωB97M-V_chemical_potential_less_that_with_no_outer_waters_kJ_per_mol": 0.1}, {"hydrogen_bonds_given_to_the_outer_waters": 0, "hydrogen_bonds_taken_from_them": 5, "ωB97M-V_charge_on_them_e": -0.38, "ωB97M-V_chemical_potential_less_that_with_no_outer_waters_kJ_per_mol": 2.8}]}, {"species": "[Co(CHN₄)(H₂O)₅]⁺", "spin": "quartet", "spins_tried": ["quartet"], "ωB97M-V_⟨S²⟩": 3.755, "coordination_number": 6, "shape": "octahedral", "opposite_each_other": ["H₂O and H₂O", "H₂O and H₂O", "H₂O and ring N (like atom 2) of CHN₄"], "bonds_to_the_centre": [{"donor": "ring N (like atom 2) of CHN₄", "B3LYP-D4_lengths_Å": [2.075], "ωB97M-V_bond_orders": [0.23]}, {"donor": "H₂O", "B3LYP-D4_lengths_Å": [2.118, 2.13, 2.143, 2.146, 2.15], "ωB97M-V_bond_orders": [0.16, 0.16, 0.15, 0.15, 0.15]}], "ωB97M-V_charges_e": {"Co": 1.42, "CHN₄": -0.8, "H₂O, on average": 0.08}, "ωB97M-V_spin_on_the_centre": 2.79, "most_positive_proton": {"on": "O", "ωB97M-V_charge_e": 0.436, "B3LYP-D4_bond_length_Å": 0.971}, "ωB97M-V_levels_eV": {"highest filled": -10.084, "lowest empty": 0.488}, "ωB97M-V_dipole_D": 16.57, "ωB97M-V_SMD_solvation_energy_kJ_per_mol": -386.7, "B3LYP-D4_zero_point_energy_kJ_per_mol": 419.6, "symmetry_number": 4, "searched": {"relaxations by the learned potential": 220, "constitutions ranked by DFT": 32, "forms that DFT began to relax": 9}, "other_forms": [{"form": "[Co(CHN₄)(H₂O)₄]⁺", "spin": "quartet", "shape": "trigonal bipyramidal", "donors": {"ring N (like atom 2) of CHN₄": 1, "H₂O": 4}, "free_energy_above_it_with_no_outer_waters_kJ_per_mol": {"ωB97M-V": 19.7, "PBE0-D3(BJ)": 14.7, "r²SCAN-D4": 19.8, "LC-ωPBE-D3(BJ)": 13.4}}], "B3LYP-D4_harmonic_wavenumbers_cm⁻¹": "11i 50 56 71 93 97 120 131 136 137 143 164 180 187 214 228 239 256 291 299 311 316 335 373 388 423 498 506 550 574 628 681 684 706 752 895 1038 1058 1165 1195 1225 1264 1343 1469 1578 1579 1583 1585 1586 3272 3577 3591 3749 3750 3750 3796 3798 3824 3825 3827", "B3LYP-D4_atoms_Å": "Co 0.000 0.000 0.000; C 1.617 1.735 3.372; N 1.752 1.175 2.166; N 0.502 0.888 1.807; N -0.349 1.252 2.737; N 0.328 1.793 3.743; H 2.447 2.097 3.976; O 2.107 -0.072 -0.403; O -0.505 -0.796 -1.897; O -2.030 0.204 0.679; O 0.034 -1.984 0.775; O -0.066 1.941 -0.907; H 2.500 -0.955 -0.497; H 2.505 0.314 0.406; H 0.190 -0.748 -2.574; H -0.808 -1.718 -1.901; H -1.952 0.577 1.582; H -2.530 -0.622 0.777; H 0.022 -2.705 0.125; H -0.667 -2.195 1.412; H -0.641 2.584 -0.460; H -0.332 1.960 -1.840", "its_clusters_with_outer_waters": [{"hydrogen_bonds_given_to_the_outer_waters": 10, "hydrogen_bonds_taken_from_them": 6, "ωB97M-V_charge_on_them_e": 0.24, "B3LYP-D4_bonds_to_the_centre_Å": {"ring N (like atom 2) of CHN₄": [2.128], "H₂O": [2.129, 2.131, 2.155, 2.166, 2.177]}, "ωB97M-V_chemical_potential_less_that_with_no_outer_waters_kJ_per_mol": -17.7}], "the_first_cluster's_B3LYP-D4_atoms_Å": "Co 0.000 0.000 0.000; C 1.577 2.386 3.080; N 1.479 2.090 1.784; N 0.628 1.064 1.733; N 0.225 0.758 2.940; N 0.807 1.569 3.813; H 2.199 3.182 3.486; O 1.982 -0.044 -0.844; O -0.712 -1.101 -1.724; O -2.007 0.062 0.711; O 0.342 -1.923 0.963; O -0.312 1.849 -1.008; H 2.539 -0.671 -0.316; H 2.425 0.842 -0.794; H -0.009 -1.217 -2.404; H -1.027 -1.998 -1.466; H -2.592 0.602 0.132; H -2.463 -0.789 0.899; H -0.120 -2.624 0.448; H -0.056 -1.975 1.870; H -1.259 2.095 -0.965; H -0.107 1.801 -1.977; O -2.909 -2.391 1.586; H -2.309 -2.257 2.361; H -3.794 -2.554 1.945; O -1.462 -3.414 -0.484; H -1.558 -4.349 -0.718; H -2.126 -3.220 0.221; O 3.087 -1.875 0.815; H 3.475 -2.670 0.419; H 2.141 -2.097 0.976; O -0.944 -1.724 3.347; H -0.601 -2.018 4.226; H -0.670 -0.773 3.286; O 2.907 2.483 -0.529; H 3.843 2.595 -0.302; H 2.413 2.496 0.339; O 2.165 3.640 -2.940; H 2.983 3.711 -3.455; H 2.444 3.279 -2.065; O -2.337 0.532 -3.349; H -1.606 1.109 -3.641; H -1.874 -0.134 -2.794; O 0.048 -2.174 5.873; H 0.893 -2.647 5.908; H 0.272 -1.232 6.082; O 0.305 1.759 -3.666; H 1.011 2.439 -3.546; H 0.774 0.900 -3.738; O -3.111 1.809 -1.073; H -3.896 2.377 -1.094; H -3.015 1.411 -1.975; O 0.608 0.479 6.370; H -0.112 0.908 6.858; H 0.661 0.963 5.504; O 1.429 -0.783 -3.383; H 1.866 -0.567 -2.523; H 2.027 -1.376 -3.861"}], "run_times": ["a search by a learned potential (OrbMol-v2, with a cheap continuum), with single points by B3LYP-D4 in C-PCM water in PySCF, 4 runs (3 to 22 atoms): 18 to 286 s each on 8 vCPUs (AMD EPYC).", "relaxation of the likeliest forms by B3LYP-D4 in C-PCM water, in PySCF, 2 runs (22 atoms): 819 to 1,046 s each on 8 vCPUs (AMD EPYC, Intel Xeon).", "a search by a learned potential (OrbMol-v2, with a cheap continuum), with single points and forces by B3LYP-D4 in C-PCM water in PySCF (22 atoms): 264 s on 8 vCPUs (AMD EPYC).", "relaxation of the likeliest forms by B3LYP-D4 in C-PCM water, in PySCF, 2 runs (3 to 6 atoms): 17 to 32 s each on 4 vCPUs (AMD EPYC, Intel Xeon).", "vibrations by B3LYP-D4 in C-PCM water, in PySCF, 2 runs (3 to 6 atoms): 5 to 28 s each on 4 vCPUs (AMD EPYC).", "def2-TZVPD single points in PySCF, in four functionals in SMD water, and in ωB97M-V also in C-PCM and a vacuum, 10 runs (3 to 22 atoms): 11 to 1,271 s each on 4 vCPUs (AMD EPYC, Intel Xeon).", "vibrations by B3LYP-D4 in C-PCM water, in PySCF, 4 runs (16 to 22 atoms): 251 to 722 s each on 16 vCPUs (AMD EPYC, Intel Xeon).", "a search of outer waters by a learned potential (OrbMol-v2, with a cheap continuum), 7 runs (42 to 58 atoms): 485 to 1,256 s each on 32 vCPUs (AMD EPYC, Intel Xeon).", "relaxation with outer waters by B3LYP-D4 in C-PCM water, in PySCF, 6 runs (42 to 55 atoms): 476 to 1,806 s each on 16 vCPUs (AMD EPYC, Intel Xeon).", "vibrations with outer waters by B3LYP-D4 in C-PCM water, in PySCF, 16 runs (42 to 58 atoms): 1,295 to 3,533 s each on 32 vCPUs (AMD EPYC, Intel Xeon).", "def2-TZVPD single points in PySCF, in three functionals in SMD water, 6 runs (42 to 55 atoms): 478 to 1,709 s each on 16 vCPUs (AMD EPYC, Intel Xeon).", "a search by a learned potential (OrbMol-v2, with a cheap continuum), with single points and forces by B3LYP-D4 in C-PCM water in PySCF (25 atoms): 844 s on 16 vCPUs (Intel Xeon).", "relaxation of the likeliest forms by B3LYP-D4 in C-PCM water, in PySCF (25 atoms): 2,350 s on 16 vCPUs (AMD EPYC).", "relaxation with outer waters by B3LYP-D4 in C-PCM water, in PySCF (58 atoms): 1,280 s on 32 vCPUs (AMD EPYC).", "def2-TZVPD single points in PySCF, in three functionals in SMD water (58 atoms): 872 s on 32 vCPUs (AMD EPYC)."]}